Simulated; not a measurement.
{"formula": "Rb2NaFeF6", "space_group": "Fm-3m", "property": "lattice thermal conductivity", "of": {"temperature_K": 300}, "method": {"name": "the phonons' Boltzmann equation with three-phonon, four-phonon and isotope scattering but none by spins, and wave-like tunnelling between branches, on forces from r²SCAN+U", "program": "The DFT code, phono3py 4.13 and FourPhonon 1.3, with our own scripts for the force constants", "known_error": "In our test of r²SCAN near 300 K on 7 crystals with such strongly damped phonons, it was typically a factor of 1.4 from the measured value, and mostly too low. None of those was a metal or a magnet, or held hydrogen."}, "notes": ["The conductivity is a mean over directions, for the perfect lattice as it is at 0 K, whether or not that survives to this temperature.", "The force constants were fitted to the forces in 26 randomly displaced supercells, with Born charges found by perturbation theory with PBEsol+U, on the crystal as relaxed in that, with a U of 3.5 eV on Fe.", "The strongest bonds set the cubic forces' share, which says little of a loosely held atom.", "The carriers' medians are weighted by the heat that each mode carries, and that of the free path needn't be the product of the other two. These medians follow whichever modes still carry the heat, so more scattering can raise them.", "Branches are counted from the lowest at each wavevector.", "The phonons' mesh has 729 wavevectors, and a listed mode's share of the heat is that of all its equivalent wavevectors together. The modes nearest Γ also stand for the longer waves that the mesh misses, so their shares, and those of the lowest frequencies, depend on the mesh. The four-phonon rates are sampled at random, so the lifetime and share of a mode that is scattered mostly that way can be far off.", "Tunnelling between branches is in the conductivity, and is left out of the shares of the heat and of the medians.", "The heat capacity and the diffusivity too are the vibrations' alone.", "Wavevectors q are in the reciprocal axes of the conventional cell.", "The remaining notes are on the crystal's structure and ground state.", "In our tests on five chlorides and bromides, the gap in r²SCAN with a U was up to 1.5 eV too narrow. We have tested no fluoride, whose gap may be several eV too narrow.", "r²SCAN+U can choose the wrong magnetic order, or give one to a crystal that really has none."], "caution": "Some of these results are doubtful; see the notes after them.", "structure": {"cell": {"a": 8.444}, "sites": [["Rb", "8c", 0.25, 0.25, 0.25], ["Na", "4a", 0, 0, 0], ["Fe", "4b", 0.5, 0.5, 0.5], ["F", "24e", 0.2694, 0, 0]], "relaxed_in": "r²SCAN+U (U = 2.5 eV on Fe)", "starting_structure": "a measured one from the Crystallography Open Database"}, "values": {"conductivity_W_per_m_K": 1.8, "isotopically_pure_conductivity_W_per_m_K": 1.8, "conductivity_in_100_nm_grains_W_per_m_K": 1.5, "frequency_below_which_heat_is_carried_in_100_nm_grains_cm-1": {"50%": 54, "90%": 236}, "percent_of_heat_by_the_lowest_three_branches_in_100_nm_grains": 75, "lattice_thermal_diffusivity_mm2_per_s": 0.75, "isochoric_heat_capacity_MJ_per_m3_K": 2.45, "heat_carriers": {"median_free_path_nm": 15, "median_speed_km_per_s": 2.4, "median_lifetime_ps": 5.8, "percent_of_heat_capacity_that_carries_half_the_heat": 0.89}, "frequency_below_which_heat_is_carried_cm-1": {"50%": 48, "90%": 170}, "percent_of_heat_by_frequency_cm-1": {"0 to 50": 51, "50 to 100": 32, "100 to 150": 7, "150 to 200": 0, "200 to 250": 3, "250 to 300": 3, "over 300": 3}, "percent_of_heat_by_branch": {"1": 25, "2": 25, "3": 29, "4": 1, "5": 0, "6": 1, "7 to 30": 18}, "modes_that_carry_the_most_heat": [{"branch": 3, "at": "q = (1/9, 1/9, 1/9)", "equivalent_wavevectors": 8, "frequency_cm-1": 34, "speed_km_per_s": 4.3, "lifetime_ps": 15, "percent_of_heat": 9.7}, {"branch": 1, "at": "q = (1/9, 1/9, 1/9)", "equivalent_wavevectors": 8, "frequency_cm-1": 20, "speed_km_per_s": 2.6, "lifetime_ps": 23, "percent_of_heat": 5.3}, {"branch": 2, "at": "q = (1/9, 1/9, 1/9)", "equivalent_wavevectors": 8, "frequency_cm-1": 20, "speed_km_per_s": 2.6, "lifetime_ps": 23, "percent_of_heat": 5.3}, {"branch": 3, "at": "q = (2/9, 0, 0)", "equivalent_wavevectors": 6, "frequency_cm-1": 40, "speed_km_per_s": 4.2, "lifetime_ps": 12, "percent_of_heat": 5.1}, {"branch": 3, "at": "q = (1/3, 1/9, 1/9)", "equivalent_wavevectors": 24, "frequency_cm-1": 62, "speed_km_per_s": 3.5, "lifetime_ps": 4.3, "percent_of_heat": 4.0}, {"branch": 3, "at": "q = (2/9, 2/9, 0)", "equivalent_wavevectors": 12, "frequency_cm-1": 54, "speed_km_per_s": 3.8, "lifetime_ps": 6.4, "percent_of_heat": 3.7}, {"branch": 2, "at": "q = (1/3, 1/9, 1/9)", "equivalent_wavevectors": 24, "frequency_cm-1": 37, "speed_km_per_s": 2.4, "lifetime_ps": 9.0, "percent_of_heat": 3.7}, {"branch": 1, "at": "q = (1/3, 1/9, 1/9)", "equivalent_wavevectors": 24, "frequency_cm-1": 37, "speed_km_per_s": 2.3, "lifetime_ps": 8.3, "percent_of_heat": 3.3}], "heat_capacity_weighted_anharmonic_linewidth_percent_of_frequency": 5.3, "that_linewidth_without_four_phonon_scattering_percent": 3.5, "cubic_forces_at_classical_thermal_displacements_percent_of_harmonic": 25, "four_phonon_percent_of_heat_carrying_phonons_scattering": 18, "tunnelling_percent_of_conductivity": 13}, "ground_state": {"method": "r²SCAN+U", "program": "dft", "energy_above_hull_meV_per_atom": 0, "magnetic_order": "antiferromagnetic"}, "notes_on_the_results": {"notes": ["The forces are those of the antiferromagnetic state that was calculated, at 0 K. Its spins then have less symmetry than the crystal, so the fit averages the force constants over their domains, and misses the harmonic forces by 0.6%. Heat that the spins carry is left out, and so is their scattering of phonons. That scattering would lower the lattice's part, above all where the spins are disordered. In our test at 300 K, MnF₂, MnO and MnTe, and NiO and Fe₂O₃ with a U, came out at 0.7 to 1.4 times their measured conductivities, but Cr₂O₃ at 3.4 times.", "The conductivity would be 27% higher without four-phonon scattering, and 1% lower in the relaxation-time approximation.", "Our own correction for the longest sound waves, which phono3py's mesh samples poorly, gives 13% of the conductivity.", "The grains' walls are taken to scatter every phonon. The conductivity in grains includes 0.23 W/(m K) of tunnelling, which was calculated again with the walls' scattering added to the modes' widths.", "Tunnelling isn't calculated again for the mean values without four-phonon scattering and with one isotope of each element, but is held at 0.23 W/(m K).", "By the fitted force constants, the lowest optical mode at Γ is 89 cm⁻¹, with 100% of its kinetic energy on F; and the lowest mode of the waves that double the cell, at L, is 68 cm⁻¹, moving the atoms mostly across the wavevector, with 70% of its kinetic energy on Rb, 19% on F and 11% on Fe. A mode can be low because its atoms are heavy, so these shares needn't show which atom is held most loosely.", "At 300 K its phonons are strongly damped. Heat then also shifts their frequencies, which is left out, and can change the value by a third or more.", "A separate calculation of its harmonic spectrum, by frozen waves, found no imaginary mode at its own wavevectors."]}, "run_times": {"this_property": ["Drawing of randomly displaced supercells: 1 s on 4 vCPUs (AMD EPYC).", "r²SCAN+U single point, 30 runs (spin-polarised): from 12 s (60 atoms, 4 k-points) to 38 s (100 atoms, 4 k-points) on 16 vCPUs (AMD EPYC), summing to 11 min.", "PBEsol+U single point, 2 runs (20 atoms, spin-polarised): 8 s (36 k-points) and 42 s (150 k-points) on 4 vCPUs.", "PBEsol+U relaxation (20 atoms, 36 k-points, spin-polarised, 5 steps): 20 s on 4 vCPUs (AMD EPYC).", "PBEsol+U single point with band energies, 2 runs (20 atoms, 150 k-points, spin-polarised): 15 s (bands at 21 k-points) and 17 s (bands at 65 k-points) on 16 vCPUs (AMD EPYC).", "PBEsol+U DFPT permittivity and Born charges with their ground state (20 atoms, 36 k-points, further k-points of its own for the field's response, spin-polarised): 27 s on 16 vCPUs (AMD EPYC).", "phono3py and FourPhonon, phonon Boltzmann transport with three-phonon scattering and randomly sampled four-phonon processes, after a fit of force constants to given forces (10 atoms, 729 three-phonon q-points): 51 s on 16 vCPUs (AMD EPYC).", "Together these used 3.5 vCPU-hours."]}}